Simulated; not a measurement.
{"formula": "C6H10N2S2", "space_group": "C2/c", "property": "Bader charges", "method": {"name": "r²SCAN+rVV10, with Bader's analysis of the density", "program": "our DFT code", "known_error": "In our tests on over 100 crystals, our DFT code's and VASP's mean charges of an element differed by 0.01 e in the median, and by about 0.3 e at most, in perchlorates, where our DFT code's match a calculation with all the electrons."}, "notes": ["Sites are numbered by element in the order of the structure's list, and are given only where an element's atoms differ by 0.05 e or more.", "A Bader charge is not an oxidation state: in a salt it's usually smaller, and in an alloy it also counts how the atoms share the space.", "Our own script averages the atoms' charges, and gives any maximum of the density on a bond between two like atoms of a non-metal or metalloid to those atoms."], "caution": "The crystal's structure or ground state is in some doubt; see the notes after the results.", "values": {"mean_charges_e": {"C": 0.29, "H": 0.07, "N": -1.26, "S": 0.03}, "charges_of_unlike_sites_e": {"C1": 0.25, "C2": 0.33, "C3": 0.29}, "mean_basin_volumes_Å3": {"C": 8.7, "H": 5.9, "N": 11.4, "S": 29.4}}, "structure": {"cell": {"a": 10.379, "b": 7.323, "c": 10.208, "beta": 96.51}, "sites": [["C", "8f", 0.0451, 0.1325, 0.1964], ["C", "8f", 0.072, 0.1902, 0.747], ["C", "8f", 0.2061, 0.0431, 0.5914], ["H", "8f", 0.0988, 0.3075, 0.6901], ["H", "8f", 0.1245, 0.1972, 0.8461], ["H", "8f", 0.1674, 0.1241, 0.5058], ["H", "8f", 0.2103, 0.3869, 0.3565], ["H", "8f", 0.2648, 0.4096, 0.9409], ["N", "8f", 0.1071, 0.0237, 0.6799], ["S", "8f", 0.0593, 0.3207, 0.1061]], "relaxed_in": "r²SCAN+rVV10", "starting_structure": "a measured one from the Crystallography Open Database"}, "ground_state": {"method": "r²SCAN+rVV10", "program": "our DFT code", "energy_above_hull_meV_per_atom": 181, "magnetic_order": "none"}, "notes_on_the_results": {"notes": ["The remaining notes are on the crystal's structure and ground state.", "Its volume ends 6% smaller than in the measured structure from which it began. The calculation leaves out thermal and zero-point expansion.", "In our tests on crystals of molecules, so narrow a gap in r²SCAN+rVV10 was typically 25 to 40% narrower than HSE06's, which may itself be too narrow."]}, "run_times": {"this_property": ["Our DFT code, r²SCAN+rVV10 single point with Bader charges (40 atoms, 100 k-points): 15 s on 16 vCPUs (AMD EPYC)."]}}